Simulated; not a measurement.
{"formula": "NbAg2Au8", "space_group": "C2/m", "property": "Bader charges", "method": {"name": "r²SCAN, with Bader's analysis of the density", "program": "our DFT code", "known_error": "In our tests on over 100 crystals, our DFT code's and VASP's mean charges of an element differed by 0.01 e in the median, and by about 0.3 e at most, in perchlorates, where our DFT code's match a calculation with all the electrons."}, "notes": ["Sites are numbered by element in the order of the structure's list, and are given only where an element's atoms differ by 0.05 e or more.", "A Bader charge is not an oxidation state: in a salt it's usually smaller, and in an alloy it also counts how the atoms share the space.", "Our own script averages the atoms' charges, and gives any maximum of the density on a bond between two like atoms of a non-metal or metalloid to those atoms.", "Electrons between the atoms, as in an electride, count as an atom's unless the density has a maximum there.", "The values leave out spin–orbit coupling."], "structure": {"cell": {"a": 14.781, "b": 4.1, "c": 6.594, "beta": 106.45}, "sites": [["Nb", "2a", 0, 0, 0], ["Ag", "4i", 0.2744, 0, 0.3646], ["Au", "4i", 0.0909, 0, 0.4468], ["Au", "4i", 0.1793, 0, 0.9092], ["Au", "4i", 0.3651, 0, 0.8188], ["Au", "4i", 0.455, 0, 0.2666]], "relaxed_in": "r²SCAN", "starting_structure": "a calculated one from the Alexandria database"}, "values": {"mean_charges_e": {"Nb": 1.56, "Ag": 0.24, "Au": -0.26}, "charges_of_unlike_sites_e": {"Au1": -0.23, "Au2": -0.22, "Au3": -0.32, "Au4": -0.25}, "mean_basin_volumes_Å3": {"Nb": 13.2, "Ag": 15.6, "Au": 18.4}}, "ground_state": {"method": "r²SCAN", "program": "our DFT code", "energy_above_hull_meV_per_atom": 34, "magnetic_order": "none"}, "run_times": {"this_property": ["Our DFT code, r²SCAN single point with Bader charges (11 atoms, 450 k-points): 18 s on 16 vCPUs (AMD EPYC)."]}}